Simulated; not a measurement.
{"formula": "Cu3Al", "space_group": "I4/mmm", "property": "Bader charges", "method": {"name": "r²SCAN, with Bader's analysis of the density", "program": "our DFT code", "known_error": "In our tests on over 100 crystals, our DFT code's and VASP's mean charges of an element differed by 0.01 e in the median, and by about 0.3 e at most, in perchlorates, where our DFT code's match a calculation with all the electrons."}, "notes": ["Sites are numbered by element in the order of the structure's list, and are given only where an element's atoms differ by 0.05 e or more.", "A Bader charge is not an oxidation state: in a salt it's usually smaller, and in an alloy it also counts how the atoms share the space.", "Our own script averages the atoms' charges, and gives any maximum of the density on a bond between two like atoms of a non-metal or metalloid to those atoms.", "Electrons between the atoms, as in an electride, count as an atom's unless the density has a maximum there."], "values": {"mean_charges_e": {"Cu": -0.55, "Al": 1.64}, "charges_of_unlike_sites_e": {"Cu1": -0.59, "Cu2": -0.53}, "mean_basin_volumes_Å3": {"Cu": 13.7, "Al": 7.1}}, "structure": {"cell": {"a": 3.613, "c": 7.385}, "sites": [["Cu", "2a", 0, 0, 0], ["Cu", "4d", 0, 0.5, 0.25], ["Al", "2b", 0, 0, 0.5]], "relaxed_in": "r²SCAN", "starting_structure": "a calculated one from the Alexandria database"}, "ground_state": {"method": "r²SCAN", "program": "our DFT code", "energy_above_hull_meV_per_atom": 2, "magnetic_order": "none"}, "notes_on_the_results": {"notes": ["The remaining notes are on the crystal's structure and ground state.", "The crystal's relaxation began in space group C2/m with 4 atoms in the primitive cell, and ended within 0.03 Å of the higher symmetry of space group I4/mmm."]}, "run_times": {"this_property": ["Our DFT code, r²SCAN single point with Bader charges (4 atoms, 4,320 k-points): 49 s on 4 vCPUs (AMD EPYC)."]}}